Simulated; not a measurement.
{"formula": "LaVO2(IO3)4·H2O", "space_group": "P2_1", "property": "orbital make-up of the electronic states", "method": {"name": "r²SCAN, with Löwdin's projections of the states", "program": "our DFT code", "known_error": "In our tests on 61 crystals, our DFT code and VASP agreed within 0.05 eV on a centre and 1 point on a share nine times in ten, but another choice of orbitals often changes a share by 10 to 60% of itself, and typically moves a centre by 0.1 eV, or by 0.3 for an early metal's d and 0.7 for a metal's p."}, "notes": ["Our DFT code projects the states on free atoms' orbitals, made orthogonal by Löwdin's method, and our own script averages over energy, so counts and shares are approximate.", "A shell's centre is the mean energy of the middle 80% of its filled states, over all its element's atoms, and its marks are the means around their 10% and 90% points. Its count includes its share of the bonds, so a formally empty shell has one too.", "What a shell has below the lowest energy that is counted, as in the 2s bands of N, O and F, is left out, so its count can be short.", "Energies are from the valence-band top, and states are counted down to −12 eV. A shell may have gaps between its marks, so its centre is a mean and needn't be a level. Weight in a distant band can pull a mark far out, and the centre too.", "The shares of the highest filled and the lowest empty state are means over any states that are degenerate with them. Those within 0.3 eV can differ, since a flatter band nearby can outweigh that state.", "The rest of the states lies in shells that aren't named, such as most elements' outer s, or in no orbital, as between the atoms. Most metals' empty p shells aren't projected on, so their neighbours' counts and shares take in part of that weight.", "The d shell of La is wide enough to take in part of the neighbours' states, so its weight in the filled states can be too high.", "The f shell of La is empty in the free atom, so its count is mixed in from other states, and its weight in the filled states depends much on the projection.", "These states are calculated without spin–orbit coupling, which would split I 5p.", "The remaining notes are on the crystal's structure and ground state.", "A real form can lie above another if it is made at high pressure or temperature. DFT can also misrank two forms, as r²SCAN puts rutile above anatase, and hcp Co above bcc.", "In our tests on thirteen oxides of pentavalent V, the gap in r²SCAN was from 13% narrower than the measured one to 30% wider, and more often wider."], "caution": "The crystal's structure or ground state is in some doubt; see the notes after the results.", "values": {"filled_shells": {"La 5d": {"electrons_per_atom": 1.1, "centre_eV": -3.09, "lower_mark_eV": -6.3, "upper_mark_eV": -1.0}, "La 4f": {"electrons_per_atom": 0.2, "centre_eV": -1.92, "lower_mark_eV": -5.0, "upper_mark_eV": -0.5}, "V 3d": {"electrons_per_atom": 2.9, "centre_eV": -2.84, "lower_mark_eV": -5.0, "upper_mark_eV": -1.4}, "H 1s": {"electrons_per_atom": 0.4, "centre_eV": -6.85, "lower_mark_eV": -7.4, "upper_mark_eV": -3.4}, "I 5p": {"electrons_per_atom": 2.2, "centre_eV": -4.89, "lower_mark_eV": -7.1, "upper_mark_eV": -2.1}, "O 2p": {"electrons_per_atom": 4.9, "centre_eV": -2.15, "lower_mark_eV": -5.5, "upper_mark_eV": -0.4}}, "shares_within_0.3_eV_of_the_valence_band_top_percent": {"O 2p": 90, "I 5p": 3, "the rest": 6}, "shares_within_0.3_eV_of_the_conduction_band_bottom_percent": {"V 3d": 67, "O 2p": 22, "I 5p": 6, "La 5d": 1, "the rest": 4}, "shares_of_the_highest_filled_state_percent": {"O 2p": 89, "I 5p": 4, "the rest": 6}, "shares_of_the_lowest_empty_state_percent": {"V 3d": 66, "O 2p": 21, "I 5p": 7, "La 5d": 1, "La 4f": 1, "the rest": 4}}, "structure": {"cell": {"a": 7.294, "b": 13.856, "c": 7.17, "beta": 116.47}, "sites": [["La", "2a", 0.0759, 0.0057, 0.3894], ["V", "2a", 0.4189, 0.6667, 0.1998], ["H", "2a", 0.2842, 0.287, 0.4661], ["H", "2a", 0.1789, 0.227, 0.2561], ["I", "2a", 0.1503, 0.1449, 0.8948], ["I", "2a", 0.2553, 0.747, 0.6775], ["I", "2a", 0.2539, 0.4394, 0.1655], ["I", "2a", 0.4751, 0.9115, 0.1947], ["O", "2a", 0.0394, 0.398, 0.9328], ["O", "2a", 0.0453, 0.6623, 0.5593], ["O", "2a", 0.1068, 0.8527, 0.5598], ["O", "2a", 0.0823, 0.0283, 0.7697], ["O", "2a", 0.2505, 0.2874, 0.3174], ["O", "2a", 0.2469, 0.7533, 0.9284], ["O", "2a", 0.2614, 0.5579, 0.0399], ["O", "2a", 0.1454, 0.1147, 0.138], ["O", "2a", 0.2647, 0.6985, 0.2989], ["O", "2a", 0.2838, 0.4721, 0.6724], ["O", "2a", 0.3913, 0.9253, 0.3961], ["O", "2a", 0.3931, 0.1062, 0.6143], ["O", "2a", 0.4133, 0.2886, 0.7315], ["O", "2a", 0.4282, 0.1381, 0.0021], ["O", "2a", 0.4592, 0.3847, 0.1257]], "relaxed_in": "r²SCAN", "starting_structure": "a measured one from the Crystallography Open Database"}, "ground_state": {"method": "r²SCAN", "program": "our DFT code", "energy_above_hull_meV_per_atom": 11, "magnetic_order": "none"}, "notes_on_the_results": {"notes": ["The remaining notes are on the crystal's structure and ground state.", "The crystal's relaxation moved far from the starting structure.", "The crystal lies 11 meV per atom above another structure of this formula, one from the Materials Project in space group P2_1 too but with its atoms arranged differently."]}, "run_times": {"this_property": ["Our DFT code, r²SCAN single point with density of states (46 atoms, 48 k-points, 324-point k-mesh for the density of states): 6.1 min on 16 vCPUs (AMD EPYC)."]}}